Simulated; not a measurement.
{"formula": "ErSeI", "space_group": "Pmmn", "property": "Seebeck coefficient against doping and temperature", "of": {"carriers": "electrons"}, "method": {"name": "Boltzmann equation at a constant relaxation time, on r²SCAN's bands with spin–orbit coupling and without rVV10", "program": "VASP 6.6.1 and BoltzTraP2 26.3.1", "known_error": "In our only tests with gaps over 1 eV in r²SCAN, on three oxides and TiCoSb, whose gaps reach 2.2 eV, it fell short of all 14 measured coefficients, typically by a third."}, "notes": ["The bands are VASP's, with its own PAW files, since our DFT code can't give spin–orbit coupling with the PAW files that we made to hold 4f in the core. So their gap without the coupling can differ from the ground state's.", "BoltzTraP2 interpolated the bands from 313 k-points that symmetry leaves distinct, and misses further points near the edges by about 1 meV.", "Each mass is that of one parabolic band with as many electrons and the same conductivity or Seebeck coefficient.", "The values without an axis are for grains of all orientations side by side.", "While one sign of carrier conducts, the coefficient depends on how the relaxation time changes with energy, and not on its length. The second set of values has scattering in proportion to the density of states, which in doped crystals missed measurements by more, nearly always falling short, and sometimes had the wrong sign.", "Doping only moves the Fermi level in the static crystal's bands, which is crude at 10²¹ per cm³. Phonon drag and polarons are left out, and whether the crystal can be so doped or so heated isn't calculated.", "The remaining notes are on the crystal's structure and ground state.", "Er is calculated as trivalent, with its 4f electrons held in the core, so their moment and levels are left out. Its PAW file is pslibrary's, regenerated with an added f projector that was set by agreement with VASP.", "The gap in r²SCAN+rVV10 is usually too narrow, but the 4f levels that are left out, above all Pr's and Tb's, can really lie inside a wide gap, and make the real one narrower still.", "With spin–orbit coupling a gap in r²SCAN+rVV10 is usually too narrow, so it needn't be nearer the real one than the gap without.", "The ground state's values with spin–orbit coupling are our DFT code's without it, plus the changes that VASP finds in r²SCAN, since our DFT code can't add it with our PAW files that hold 4f electrons in the core."], "caution": "Some of these results are doubtful; see the notes after them.", "structure": {"origin_choice": 2, "cell": {"a": 4.162, "b": 5.569, "c": 8.831}, "sites": [["Er", "2a", 0.25, 0.25, 0.1246], ["Se", "2b", 0.25, 0.75, 0.0919], ["I", "2b", 0.25, 0.75, 0.6314]], "relaxed_in": "r²SCAN+rVV10", "starting_structure": "a calculated one from the Materials Project"}, "values": {"net_doping_per_cm3": [1e+18, 1e+19, 1e+20, 1e+21], "seebeck_coefficient_microvolt_per_K": {"300 K": [-555, -363, -203, -87], "600 K": [-700, -503, -311, -143], "900 K": [-759, -561, -364, -178]}, "seebeck_coefficient_with_scattering_by_density_of_states_microvolt_per_K": {"300 K": [-417, -225, -73, -58], "600 K": [-573, -377, -198, -106], "900 K": [-670, -473, -284, -144]}, "seebeck_coefficient_by_axis_microvolt_per_K": {"a": {"300 K": [-538, -346, -188, -81], "600 K": [-686, -488, -298, -136], "900 K": [-748, -549, -354, -170]}, "b": {"300 K": [-618, -425, -254, -109], "600 K": [-747, -549, -354, -166], "900 K": [-792, -594, -396, -200]}, "c": {"300 K": [-540, -347, -180, -40], "600 K": [-648, -450, -257, -77], "900 K": [-690, -492, -295, -102]}}, "conductivity_over_relaxation_time_1e18_per_ohm_m_s": {"300 K": [0.034, 0.33, 3.0, 24], "600 K": [0.027, 0.27, 2.6, 24], "900 K": [0.025, 0.25, 2.5, 24]}, "conductivity_over_relaxation_time_by_axis_1e18_per_ohm_m_s": {"a": {"300 K": [0.06, 0.58, 4.9, 34], "600 K": [0.041, 0.41, 4.0, 34], "900 K": [0.036, 0.36, 3.6, 33]}, "b": {"300 K": [0.021, 0.21, 2.3, 29], "600 K": [0.027, 0.27, 2.7, 31], "900 K": [0.03, 0.3, 3.0, 33]}, "c": {"300 K": [0.02, 0.2, 1.7, 9.1], "600 K": [0.012, 0.12, 1.1, 7.3], "900 K": [0.0085, 0.085, 0.82, 5.9]}}, "fermi_level_above_the_conduction_band_bottom_eV": {"300 K": [-0.09, -0.03, 0.04, 0.16], "600 K": [-0.26, -0.14, -0.02, 0.14], "900 K": [-0.46, -0.28, -0.1, 0.12]}, "conductivity_mass_in_electron_masses": {"300 K": [0.83, 0.85, 0.95, 1.2], "600 K": [1.1, 1.1, 1.1, 1.2], "900 K": [1.1, 1.1, 1.1, 1.2]}, "seebeck_mass_in_electron_masses": {"300 K": [1.6, 1.7, 2.1, 3.0], "600 K": [2.5, 2.5, 2.6, 2.8], "900 K": [2.6, 2.6, 2.6, 2.6]}, "highest_power_factor_over_relaxation_time_1e10_W_per_m_K2_s": {"300 K": 18, "600 K": 49, "900 K": 75}, "doping_at_that_power_factor_per_cm3": {"300 K": 8e+20, "600 K": 1e+21, "900 K": 1e+21}, "seebeck_coefficient_at_that_power_factor_microvolt_per_K": {"300 K": -97, "600 K": -143, "900 K": -178}, "with_a_coefficient_of_at_least_100_microvolt_per_K": {"highest_power_factor_over_relaxation_time_1e10_W_per_m_K2_s": {"300 K": 18}, "doping_at_that_power_factor_per_cm3": {"300 K": 7e+20}, "seebeck_coefficient_at_that_power_factor_microvolt_per_K": {"300 K": -100}}, "gap_of_these_bands_eV": 2.33}, "ground_state": {"method": "r²SCAN+rVV10", "program": "our DFT code", "energy_above_hull_meV_per_atom": 0, "magnetic_order_without_4f_moments": "none"}, "notes_on_the_results": {"notes": ["The bands have a gap of 2.33 eV, against a gap of 2.56 eV without spin–orbit coupling. The 4f electrons of Er are held in the core. That leaves out their moments, which would scatter the carriers, and their levels, which may lie in the gap and trap them.", "Within 0.3 eV of their bottom, the conduction bands have minima at Γ (one valley) and at a point near k = (0.46, 0.04, 0) (one valley, 0.06 eV higher). Here k is in the reciprocal axes of the conventional cell. Valleys with a barrier of under 15 meV between them count as one.", "The highest power factor is sought among the dopings of 10¹⁷ to 10²¹ per cm³ that give the coefficient the carriers' own sign, and leave the Fermi level within 0.5 eV of the gap. At 600 and 900 K it is still rising at one of those limits. At 300 K its coefficient is under 100 μV/K in size, so the carriers' own conduction of heat would leave a poor thermoelectric.", "The remaining notes are on the crystal's structure and ground state.", "The ground state's band edges weren't searched for again with spin–orbit coupling, so its gap with that may be too wide."]}, "run_times": {"this_property": ["VASP, r²SCAN single point, 2 runs (6 atoms): 53 s (24 k-points, light settings) and 1.9 min (108 k-points) on 4 vCPUs (AMD EPYC).", "VASP, r²SCAN single point with band energies (6 atoms, 48 k-points, bands at 91 k-points): 4.8 min on 4 vCPUs (AMD EPYC).", "VASP, r²SCAN+SOC single point with band energies, 3 runs (6 atoms, 48 k-points): from 16 min (bands at 42 k-points) to 37 min (bands at 168 k-points) on 16 vCPUs (AMD EPYC), summing to 89 min.", "BoltzTraP2, band interpolation and Boltzmann transport (6 atoms, 8 bands, 313 irreducible k-points): 4 s on 4 vCPUs (Intel Xeon).", "BoltzTraP2, band interpolation and search for valleys (6 atoms, 8 bands, 313 irreducible k-points): 2 s on 4 vCPUs (Intel Xeon).", "Together these used 24 vCPU-hours."]}}